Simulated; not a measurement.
{"formula": "Ni9Rh2Cu", "space_group": "P4/mmm", "property": "orbital make-up of the electronic states", "method": {"name": "r²SCAN, with Löwdin's projections of the states", "program": "our DFT code", "known_error": "In our tests on 61 crystals, our DFT code and VASP agreed within 0.05 eV on a centre and 1 point on a share nine times in ten, but another choice of orbitals often changes a share by 10 to 60% of itself, and typically moves a centre by 0.1 eV, or by 0.3 for an early metal's d and 0.7 for a metal's p."}, "notes": ["Our DFT code projects the states on free atoms' orbitals, made orthogonal by Löwdin's method, and our own script averages over energy, so counts and shares are approximate.", "A shell's centre is the mean energy of the middle 80% of its filled states, over all its element's atoms, and its marks are the means around their 10% and 90% points. Its count includes its share of the bonds, so a formally empty shell has one too.", "Energies are from the Fermi level, and states are counted down to −12 eV. A shell may have gaps between its marks, so its centre is a mean and needn't be a level. Weight in a distant band can pull a mark far out, and the centre too.", "Densities of states are of both spins, and are converged to about 5%, except beside narrow peaks and in dips. Those at the Fermi level are averaged over about 0.1 eV, so beside a steep edge they take in its tail.", "The rest of the states lies in shells that aren't named, such as most elements' outer s, or in no orbital, as between the atoms. Most metals' empty p shells aren't projected on, so their neighbours' counts and shares take in part of that weight.", "The remaining notes are on the crystal's structure and ground state.", "r²SCAN can give a metal moments that are too large, or that the real one lacks, and can choose the wrong order."], "caution": "The crystal's structure or ground state is in some doubt; see the notes after the results.", "structure": {"cell": {"a": 3.565, "c": 10.635}, "sites": [["Ni", "1a", 0, 0, 0], ["Ni", "2e", 0, 0.5, 0.5], ["Ni", "2g", 0, 0, 0.3326], ["Ni", "4i", 0, 0.5, 0.1617], ["Rh", "2h", 0.5, 0.5, 0.3279], ["Cu", "1c", 0.5, 0.5, 0]], "relaxed_in": "r²SCAN", "starting_structure": "a calculated one from the Alexandria database"}, "values": {"filled_shells": {"Ni 3d": {"electrons_per_atom": 8.8, "centre_eV": -2.29, "lower_mark_eV": -4.3, "upper_mark_eV": -0.7}, "Rh 4d": {"electrons_per_atom": 8.4, "centre_eV": -3.19, "lower_mark_eV": -5.4, "upper_mark_eV": -0.7}, "Cu 3d": {"electrons_per_atom": 9.7, "centre_eV": -3.0, "lower_mark_eV": -4.5, "upper_mark_eV": -1.3}}, "states_at_the_fermi_level_per_eV_per_atom": 0.94, "mean_states_per_eV_per_atom_in_ranges_from_the_fermi_level": {"−1.5 to 0 eV": 1.71, "−0.3 to 0 eV": 0.87, "0 to 0.3 eV": 1.19, "0 to 1.5 eV": 0.69}, "shares_at_the_fermi_level_percent": {"Ni 3d": 73, "Rh 4d": 16, "Cu 3d": 2, "the rest": 9}, "states_at_the_fermi_level_per_eV_per_atom_of_its_element": {"Ni 3d": 0.91, "Rh 4d": 0.92, "Cu 3d": 0.19}}, "ground_state": {"method": "r²SCAN", "program": "our DFT code", "energy_above_hull_meV_per_atom": 21, "magnetic_order": "ferromagnetic"}, "notes_on_the_results": {"notes": ["Within 1.5 eV of the Fermi level the density of states, per eV and atom and averaged over about 0.1 eV, is highest (2.51) at −1.10 eV. Within 1.5 eV of the Fermi level it is lowest (0.29) at the upper end of that range.", "The remaining notes are on the crystal's structure and ground state.", "The ground state leaves out spin–orbit coupling, which is strong on Rh, and can change or remove the moments, and with them the order and any gap."]}, "run_times": {"this_property": ["Our DFT code, r²SCAN single point with density of states (12 atoms, 400 k-points, 2,268-point k-mesh for the density of states, spin-polarised): 63 s on 16 vCPUs (Intel Xeon)."]}}